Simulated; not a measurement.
{"material": "BaSi on ZnTe(001)", "family": "metallic compounds on III–V and II–VI semiconductors", "design": {"semiconductor": "ZnTe", "face": "(001)", "contact": "BaSi"}, "name": "BaSi on ZnTe(001)", "semiconductor": "ZnTe", "semiconductor_face": "(001)", "contact": "BaSi", "contact_structure": "relaxed from COD 2311051", "contact_space_group": "Cmcm", "spin": "none, so any magnetic order is left out", "terminating_element": null, "segregated_element": null, "method": "Periodic cells of alternating semiconductor and contact, each with two interfaces and its own orientation of the contact, which takes the strain. The learned potential PET-MAD chose each cell's endings and arrangement. Our DFT code then relaxed all but the semiconductor's middle in r²SCAN (PAW, 480 eV). A barrier joins r²SCAN's Fermi level to the bulk's HSE06 band edges through the electrostatic potential in that middle, with spin–orbit coupling in the valence edge. It and the interface energy are means of the cell's two interfaces. The interface energy is against the bulk semiconductor and the strained contact, whose strain energy is the learned potential's, at the chemical potentials given, which are in the middle of any range that is left free, and against the pure element for any added atoms. That with no reservoir has each cell at the potentials that favour it least, of those that the two crystals allow. A relaxation has settled once its forces are under 0.12 eV/Å and the next step promises under 0.03 eV, or once they are under 0.35 eV/Å and two steps have gained under 0.03 eV.", "check_against_measurements": {"summary": "This method failed its comparison with measurements on such contacts. Against 47 published barriers of cleanly laid contacts on III–V crystals, nearly all pure metals and two on an antimony-covered face, it was 0.30 eV off (root mean square), and 0.19 eV too low on average. The difference between two contacts on one crystal was 0.22 eV off, which is worse than the 0.17 eV of predicting none, though the difference between two semiconductors under one metal did beat that. These compounds, the ordered alloys and interface energies are unchecked. So these values are this method's, and aren't known to be a real contact's.", "properties": {}}, "notes": ["every interface is clean and at 0 K; the search lets the outer 3 to 4 Å of each crystal mix, which for a reactive metal can take up most or all of the contact, as that may be only 11 Å thick", "the search is short and can miss the lowest arrangement, and the barriers have no image lowering or band bending", "the k-mesh is shifted to leave out the zone's centre, so states at a band's very edge aren't sampled; a negative barrier means that the Fermi level lies in the band, and its size is rough", "VASP supplied the band edges' small steps from the k-mesh to the true extrema, and the spin–orbit shift", "the comparison with measurements above has no II–VI crystal; in a separate one, electron barriers on ZnS, ZnTe and CdTe were nearly 0.4 eV too low"], "caution": "Some of these results are doubtful; see the notes after them.", "electron_barrier_eV": 0.63, "hole_barrier_eV": 1.33, "hse06_band_gap_eV": 1.96, "interface_energy_J_per_m2": -1.44, "interface_energy_with_no_reservoir_J_per_m2": -0.82, "values_are": "means over the cells", "cells_without_a_result": 0, "barrier_standard_error_eV": 0.19, "barrier_standard_error_is": "from the difference between a cell's two interfaces", "chemical_potentials_against_the_elements_eV": {"Zn": -0.57, "Te": -0.57, "Ba": -0.53, "Si": -0.53}, "cells": [{"contact_face": "(110)", "contact_strains_percent": [-1.7, -6.5], "area_angstrom2": 74.8, "formula": "Ba26Si18Te36Zn32", "electron_barrier_eV": 0.69, "hole_barrier_eV": 1.27, "interface_energy_J_per_m2": -1.53, "rough_electron_barriers_at_the_semiconductors_upper_and_lower_faces_from_the_field_in_its_middle_eV": [0.31, 1.07], "k_mesh": [4, 2, 1], "largest_force_eV_per_angstrom": 0.058, "relaxation_settled": true, "thickest_mixed_layer_angstrom": 6.1, "contact_atoms": 44, "contact_atoms_over_3.6_angstrom_from_the_semiconductors": 28, "structure_from_the_learned_potential": {"lattice_angstrom": [[4.324, 4.324, 0.0], [-8.647, 8.647, 0.0], [2.954, -1.936, 48.118]], "species": ["Si", "Si", "Si", "Si", "Si", "Si", "Ba", "Ba", "Ba", "Te", "Te", "Te", "Ba", "Ba", "Ba", "Te", "Te", "Zn", "Zn", "Zn", "Zn", "Ba", "Te", "Te", "Te", "Te", "Zn", "Zn", "Zn", "Zn", "Te", "Te", "Te", "Te", "Zn", "Zn", "Zn", "Zn", "Te", "Te", "Te", "Te", "Zn", "Zn", "Zn", "Zn", "Te", "Te", "Te", "Te", "Zn", "Zn", "Zn", "Zn", "Te", "Te", "Te", "Te", "Zn", "Zn", "Zn", "Zn", "Te", "Te", "Te", "Te", "Zn", "Zn", "Zn", "Zn", "Te", "Te", "Te", "Te", "Zn", "Ba", "Ba", "Ba", "Zn", "Te", "Te", "Te", "Zn", "Ba", "Ba", "Ba", "Ba", "Zn", "Si", "Si", "Si", "Si", "Si", "Si", "Ba", "Ba", "Ba", "Ba", "Ba", "Ba", "Si", "Si", "Si", "Si", "Si", "Si", "Ba", "Ba", "Ba", "Ba", "Ba", "Ba"], "cartesian_positions_angstrom": [[-7.086, 8.192, -21.721], [-1.486, 2.539, -21.503], [-4.409, 5.309, -21.429], [3.633, 4.592, -21.412], [-2.405, 10.213, -21.122], [0.479, 7.225, -20.963], [-1.858, 5.141, -19.256], [-5.136, 8.475, -18.99], [2.558, 5.043, -18.441], [-3.666, 11.529, -17.309], [0.064, 3.188, -17.085], [-3.379, 6.701, -16.421], [-2.022, 9.622, -15.195], [-1.422, 4.695, -14.551], [-8.01, 9.383, -14.598], [1.62, 6.03, -13.916], [-4.714, 10.541, -13.058], [-4.942, 7.81, -12.844], [-0.921, 1.988, -11.633], [-6.704, 6.599, -11.566], [1.516, 2.151, -11.434], [-0.044, 6.5, -11.045], [-2.249, 8.755, -10.086], [-2.102, 4.221, -10.025], [2.256, 4.277, -9.972], [-6.548, 8.666, -9.89], [-4.386, 4.448, -8.45], [-4.326, 8.674, -8.437], [0.054, 4.257, -8.376], [-4.327, 12.919, -8.318], [0.003, 2.14, -6.862], [-0.01, 6.516, -6.964], [-4.31, 6.531, -6.898], [-4.328, 10.774, -6.852], [-2.162, 10.809, -5.35], [2.162, 2.162, -5.35], [2.162, 6.486, -5.35], [-2.162, 6.486, -5.35], [-6.486, 8.647, -3.822], [2.162, 4.324, -3.822], [-2.162, 4.324, -3.822], [-2.162, 8.647, -3.822], [0.0, 8.647, -2.293], [-4.324, 8.647, -2.293], [4.324, 4.324, -2.293], [0.0, 4.324, -2.293], [-4.324, 6.486, -0.764], [-4.324, 10.809, -0.764], [0.0, 2.162, -0.764], [0.0, 6.486, -0.764], [2.162, 6.486, 0.764], [-2.162, 6.486, 0.764], [-2.162, 10.809, 0.764], [2.162, 2.162, 0.764], [-2.162, 4.324, 2.293], [-2.162, 8.647, 2.293], [-6.486, 8.647, 2.293], [2.162, 4.324, 2.293], [4.324, 4.324, 3.822], [0.0, 4.324, 3.822], [0.0, 8.647, 3.822], [-4.324, 8.647, 3.822], [0.0, 2.162, 5.35], [0.0, 6.486, 5.35], [-4.324, 6.486, 5.35], [-4.324, 10.809, 5.35], [-2.171, 10.771, 6.798], [2.186, 2.225, 6.866], [2.177, 6.46, 6.903], [-2.186, 6.402, 6.844], [-6.502, 8.616, 8.328], [-2.265, 8.627, 8.402], [2.247, 4.32, 8.582], [-2.177, 4.327, 8.578], [-4.395, 9.894, 9.6], [-0.005, 6.504, 10.053], [0.288, 1.938, 10.349], [-4.728, 6.482, 10.344], [-5.15, 11.446, 11.257], [-2.222, 7.78, 12.431], [-6.929, 7.923, 12.686], [-2.104, 2.468, 12.887], [2.112, 3.739, 13.101], [-4.437, 9.714, 14.146], [-0.704, 5.418, 14.253], [-4.672, 5.799, 15.065], [0.125, 0.853, 15.261], [1.677, 3.61, 15.63], [-2.538, 8.03, 16.859], [-5.548, 10.884, 17.142], [0.355, 4.951, 17.261], [-4.95, 8.477, 17.296], [-2.07, 5.631, 17.325], [0.808, 2.655, 17.845], [-2.778, 10.679, 18.83], [2.957, 4.852, 19.151], [0.151, 7.762, 18.828], [-6.267, 9.948, 20.351], [-0.577, 4.246, 20.378], [-3.364, 7.158, 20.11], [-4.185, 12.133, 21.829], [1.583, 6.332, 21.849], [-1.21, 9.283, 21.659], [-3.516, 9.829, 22.194], [2.143, 4.007, 22.393], [-0.721, 6.983, 22.239], [-5.717, 7.662, 23.594], [-0.055, 1.857, 23.888], [-2.854, 4.748, 23.707], [-4.931, 11.255, 25.201], [0.716, 5.569, 25.206], [-2.089, 8.507, 25.063]]}, "structure_relaxed_in_r2scan": {"lattice_angstrom": [[4.324, 4.324, 0.0], [-8.647, 8.647, 0.0], [2.913, -1.954, 48.209]], "species": ["Si", "Si", "Si", "Si", "Si", "Si", "Ba", "Ba", "Ba", "Te", "Te", "Te", "Ba", "Ba", "Ba", "Te", "Te", "Zn", "Zn", "Zn", "Zn", "Ba", "Te", "Te", "Te", "Te", "Zn", "Zn", "Zn", "Zn", "Te", "Te", "Te", "Te", "Zn", "Zn", "Zn", "Zn", "Te", "Te", "Te", "Te", "Zn", "Zn", "Zn", "Zn", "Te", "Te", "Te", "Te", "Zn", "Zn", "Zn", "Zn", "Te", "Te", "Te", "Te", "Zn", "Zn", "Zn", "Zn", "Te", "Te", "Te", "Te", "Zn", "Zn", "Zn", "Zn", "Te", "Te", "Te", "Te", "Zn", "Ba", "Ba", "Ba", "Zn", "Te", "Te", "Te", "Zn", "Ba", "Ba", "Ba", "Ba", "Zn", "Si", "Si", "Si", "Si", "Si", "Si", "Ba", "Ba", "Ba", "Ba", "Ba", "Ba", "Si", "Si", "Si", "Si", "Si", "Si", "Ba", "Ba", "Ba", "Ba", "Ba", "Ba"], "cartesian_positions_angstrom": [[-7.156, 8.141, -21.725], [-1.547, 2.415, -21.596], [-4.458, 5.214, -21.514], [3.507, 4.448, -21.348], [-2.425, 10.175, -21.133], [0.439, 7.138, -21.063], [-1.89, 5.122, -19.301], [-5.223, 8.613, -18.939], [2.57, 4.985, -18.333], [-3.67, 11.507, -17.298], [-0.01, 3.232, -17.075], [-3.538, 6.614, -16.629], [-2.174, 9.455, -15.131], [-1.558, 4.804, -14.568], [-7.92, 9.358, -14.51], [1.675, 6.027, -13.887], [-4.748, 10.587, -13.047], [-4.193, 7.173, -12.788], [-0.869, 2.058, -11.618], [-6.553, 6.616, -11.768], [1.62, 2.19, -11.405], [-0.186, 6.594, -11.158], [-2.235, 8.869, -9.988], [-2.099, 4.194, -9.952], [2.221, 4.352, -9.96], [-6.535, 8.646, -9.945], [-4.402, 4.469, -8.42], [-4.365, 8.706, -8.461], [0.059, 4.282, -8.354], [-4.302, 12.92, -8.384], [0.01, 2.137, -6.851], [-0.013, 6.532, -6.915], [-4.309, 6.558, -6.871], [-4.335, 10.798, -6.841], [-2.162, 10.809, -5.35], [2.162, 2.162, -5.35], [2.162, 6.486, -5.35], [-2.162, 6.486, -5.35], [-6.486, 8.647, -3.822], [2.162, 4.324, -3.822], [-2.162, 4.324, -3.822], [-2.162, 8.647, -3.822], [0.0, 8.647, -2.293], [-4.324, 8.647, -2.293], [4.324, 4.324, -2.293], [0.0, 4.324, -2.293], [-4.324, 6.486, -0.764], [-4.324, 10.809, -0.764], [0.0, 2.162, -0.764], [0.0, 6.486, -0.764], [2.162, 6.486, 0.764], [-2.162, 6.486, 0.764], [-2.162, 10.809, 0.764], [2.162, 2.162, 0.764], [-2.162, 4.324, 2.293], [-2.162, 8.647, 2.293], [-6.486, 8.647, 2.293], [2.162, 4.324, 2.293], [4.324, 4.324, 3.822], [0.0, 4.324, 3.822], [0.0, 8.647, 3.822], [-4.324, 8.647, 3.822], [0.0, 2.162, 5.35], [0.0, 6.486, 5.35], [-4.324, 6.486, 5.35], [-4.324, 10.809, 5.35], [-2.167, 10.779, 6.806], [2.182, 2.222, 6.876], [2.18, 6.445, 6.903], [-2.185, 6.416, 6.846], [-6.501, 8.624, 8.34], [-2.272, 8.638, 8.387], [2.282, 4.315, 8.554], [-2.171, 4.325, 8.535], [-4.402, 9.919, 9.645], [0.032, 6.478, 10.061], [0.388, 1.914, 10.48], [-4.749, 6.459, 10.381], [-5.052, 11.486, 11.402], [-2.17, 7.807, 12.357], [-6.799, 7.941, 12.699], [-2.151, 2.335, 12.856], [2.035, 3.73, 13.141], [-4.297, 9.706, 14.224], [-0.798, 5.354, 14.232], [-4.679, 5.795, 15.141], [0.152, 0.89, 15.186], [1.684, 3.654, 15.628], [-2.537, 8.072, 16.834], [-5.528, 10.915, 17.149], [0.337, 4.968, 17.269], [-4.94, 8.508, 17.323], [-2.056, 5.657, 17.326], [0.819, 2.653, 17.846], [-2.781, 10.72, 18.884], [2.947, 4.89, 19.164], [0.178, 7.767, 18.862], [-6.284, 9.935, 20.372], [-0.595, 4.245, 20.385], [-3.376, 7.175, 20.12], [-4.179, 12.154, 21.86], [1.589, 6.356, 21.875], [-1.209, 9.318, 21.695], [-3.547, 9.824, 22.269], [2.113, 4.006, 22.418], [-0.74, 6.979, 22.298], [-5.744, 7.659, 23.747], [-0.07, 1.86, 23.936], [-2.862, 4.762, 23.777], [-5.019, 11.163, 25.204], [0.622, 5.495, 25.228], [-2.168, 8.423, 25.106]]}}, {"contact_face": "(110)", "contact_strains_percent": [4.3, -0.8], "area_angstrom2": 112.2, "formula": "Ba31Si24Te54Zn47", "electron_barrier_eV": 0.57, "hole_barrier_eV": 1.39, "interface_energy_J_per_m2": -1.35, "k_mesh": [4, 2, 1], "largest_force_eV_per_angstrom": 0.119, "relaxation_settled": true, "thickest_mixed_layer_angstrom": 5.2, "contact_atoms": 55, "contact_atoms_over_3.6_angstrom_from_the_semiconductors": 31, "structure_from_the_learned_potential": {"lattice_angstrom": [[8.647, 0.0, 0.0], [0.0, 12.971, 0.0], [-0.204, 5.258, 43.503]], "species": ["Si", "Si", "Si", "Si", "Si", "Si", "Si", "Si", "Zn", "Ba", "Ba", "Ba", "Ba", "Ba", "Ba", "Te", "Te", "Te", "Te", "Te", "Te", "Ba", "Ba", "Zn", "Zn", "Zn", "Zn", "Te", "Te", "Te", "Te", "Te", "Te", "Zn", "Zn", "Zn", "Zn", "Zn", "Zn", "Te", "Te", "Te", "Te", "Te", "Te", "Zn", "Zn", "Zn", "Zn", "Zn", "Zn", "Te", "Te", "Te", "Te", "Te", "Te", "Zn", "Zn", "Zn", "Zn", "Zn", "Zn", "Te", "Te", "Te", "Te", "Te", "Te", "Zn", "Zn", "Zn", "Zn", "Zn", "Zn", "Te", "Te", "Te", "Te", "Te", "Te", "Zn", "Zn", "Zn", "Zn", "Zn", "Zn", "Te", "Te", "Te", "Te", "Te", "Te", "Zn", "Zn", "Zn", "Zn", "Zn", "Zn", "Te", "Te", "Te", "Te", "Te", "Te", "Zn", "Zn", "Zn", "Ba", "Ba", "Zn", "Te", "Te", "Te", "Te", "Te", "Te", "Ba", "Ba", "Ba", "Ba", "Zn", "Ba", "Zn", "Si", "Si", "Si", "Si", "Si", "Si", "Si", "Si", "Ba", "Ba", "Ba", "Ba", "Ba", "Ba", "Ba", "Ba", "Si", "Si", "Si", "Si", "Si", "Si", "Si", "Si", "Ba", "Ba", "Ba", "Ba", "Ba", "Ba", "Ba", "Ba"], "cartesian_positions_angstrom": [[6.489, 12.631, -18.508], [2.166, 12.445, -18.341], [6.492, 6.175, -17.954], [2.166, 6.193, -17.969], [8.526, 11.104, -18.27], [4.451, 11.106, -18.27], [4.327, 4.921, -17.479], [0.008, 4.921, -17.487], [6.486, 10.783, -16.898], [4.305, 8.311, -16.077], [0.026, 8.31, -16.075], [4.243, 0.123, -15.712], [0.082, 0.118, -15.71], [6.492, 4.633, -14.696], [2.165, 4.649, -14.691], [2.165, 10.654, -14.419], [6.487, 10.814, -14.299], [0.012, 2.294, -13.122], [4.322, 2.296, -13.124], [4.334, 6.864, -12.974], [8.646, 6.865, -12.972], [4.288, 10.603, -11.688], [0.039, 10.6, -11.688], [6.491, 2.192, -11.532], [2.168, 2.203, -11.522], [2.168, 6.56, -11.417], [6.49, 6.55, -11.408], [6.49, 12.948, -10.092], [2.165, -0.006, -10.072], [6.489, 4.338, -9.985], [2.166, 4.349, -9.984], [6.488, 8.652, -9.842], [2.164, 8.634, -9.816], [4.336, 0.038, -8.469], [8.645, 0.038, -8.468], [0.003, 4.321, -8.444], [4.328, 4.321, -8.443], [8.639, 8.626, -8.278], [4.336, 8.626, -8.278], [4.325, 2.166, -6.914], [4.326, 6.441, -6.861], [4.325, 10.857, -6.895], [0.0, 2.167, -6.914], [-0.001, 6.441, -6.861], [8.646, 10.857, -6.895], [6.486, 10.809, -5.35], [6.486, 2.162, -5.35], [6.486, 6.486, -5.35], [2.162, 10.809, -5.35], [2.162, 2.162, -5.35], [2.162, 6.486, -5.35], [6.486, 12.971, -3.822], [6.486, 4.324, -3.822], [6.486, 8.647, -3.822], [2.162, 12.971, -3.822], [2.162, 4.324, -3.822], [2.162, 8.647, -3.822], [0.0, 8.647, -2.293], [0.0, 0.0, -2.293], [0.0, 4.324, -2.293], [4.324, 8.647, -2.293], [4.324, 0.0, -2.293], [4.324, 4.324, -2.293], [0.0, 10.809, -0.764], [0.0, 2.162, -0.764], [0.0, 6.486, -0.764], [4.324, 10.809, -0.764], [4.324, 2.162, -0.764], [4.324, 6.486, -0.764], [2.162, 6.486, 0.764], [2.162, 10.809, 0.764], [2.162, 2.162, 0.764], [6.486, 6.486, 0.764], [6.486, 10.809, 0.764], [6.486, 2.162, 0.764], [2.162, 8.647, 2.293], [2.162, 12.971, 2.293], [2.162, 4.324, 2.293], [6.486, 8.647, 2.293], [6.486, 12.971, 2.293], [6.486, 4.324, 2.293], [4.324, 4.324, 3.822], [4.324, 8.647, 3.822], [4.324, 0.0, 3.822], [8.647, 4.324, 3.822], [8.647, 8.647, 3.822], [8.647, 0.0, 3.822], [4.324, 6.486, 5.35], [4.324, 10.809, 5.35], [4.324, 2.162, 5.35], [8.647, 6.486, 5.35], [8.647, 10.809, 5.35], [8.647, 2.162, 5.35], [6.464, 2.197, 6.856], [6.482, 6.466, 6.852], [6.457, 10.821, 6.894], [2.179, 2.021, 6.848], [2.169, 6.635, 6.804], [2.171, 10.816, 6.879], [6.56, 8.61, 8.361], [6.581, 4.321, 8.386], [2.282, 4.42, 8.275], [6.53, 0.072, 8.455], [2.15, 12.89, 8.574], [2.087, 8.577, 8.653], [4.427, 4.095, 9.787], [4.451, 8.625, 9.862], [4.407, 0.063, 10.009], [0.211, 2.477, 9.991], [8.345, 10.69, 10.284], [1.885, 6.25, 10.334], [4.367, 6.269, 11.382], [4.773, 10.754, 11.497], [3.94, 2.237, 11.637], [8.617, 5.682, 12.02], [7.936, 0.606, 12.485], [0.62, 9.611, 13.48], [2.437, 12.572, 13.359], [3.734, 8.315, 13.806], [6.298, 4.197, 14.015], [2.067, 4.143, 14.24], [0.253, 7.146, 14.331], [6.545, 11.263, 14.474], [8.417, 1.344, 14.916], [6.251, 7.436, 15.984], [1.995, 7.022, 16.223], [1.837, 1.093, 16.287], [6.374, 1.115, 16.329], [4.271, 5.955, 16.371], [4.121, 12.694, 16.412], [8.27, 6.012, 16.446], [8.438, 12.698, 16.834], [8.548, 9.268, 17.711], [8.435, 2.994, 17.959], [4.115, 9.255, 17.9], [4.116, 2.887, 17.891], [6.281, 6.329, 19.219], [6.255, 12.696, 19.297], [1.954, 6.274, 19.343], [1.994, 12.725, 19.294], [6.275, 2.909, 20.59], [6.29, 9.418, 20.71], [1.96, 2.892, 20.599], [1.961, 9.409, 20.719], [8.455, 1.639, 21.064], [8.447, 8.17, 21.194], [4.117, 1.656, 21.056], [4.129, 8.168, 21.224], [8.458, 11.188, 22.728], [8.46, 4.816, 22.407], [4.11, 11.19, 22.748], [4.102, 4.818, 22.41], [6.286, 8.28, 24.112], [6.287, 1.483, 23.636], [1.966, 8.222, 24.172], [1.959, 1.622, 23.723]]}, "structure_relaxed_in_r2scan": {"lattice_angstrom": [[8.647, 0.0, 0.0], [0.0, 12.971, 0.0], [-0.204, 5.251, 43.559]], "species": ["Si", "Si", "Si", "Si", "Si", "Si", "Si", "Si", "Zn", "Ba", "Ba", "Ba", "Ba", "Ba", "Ba", "Te", "Te", "Te", "Te", "Te", "Te", "Ba", "Ba", "Zn", "Zn", "Zn", "Zn", "Te", "Te", "Te", "Te", "Te", "Te", "Zn", "Zn", "Zn", "Zn", "Zn", "Zn", "Te", "Te", "Te", "Te", "Te", "Te", "Zn", "Zn", "Zn", "Zn", "Zn", "Zn", "Te", "Te", "Te", "Te", "Te", "Te", "Zn", "Zn", "Zn", "Zn", "Zn", "Zn", "Te", "Te", "Te", "Te", "Te", "Te", "Zn", "Zn", "Zn", "Zn", "Zn", "Zn", "Te", "Te", "Te", "Te", "Te", "Te", "Zn", "Zn", "Zn", "Zn", "Zn", "Zn", "Te", "Te", "Te", "Te", "Te", "Te", "Zn", "Zn", "Zn", "Zn", "Zn", "Zn", "Te", "Te", "Te", "Te", "Te", "Te", "Zn", "Zn", "Zn", "Ba", "Ba", "Zn", "Te", "Te", "Te", "Te", "Te", "Te", "Ba", "Ba", "Ba", "Ba", "Zn", "Ba", "Zn", "Si", "Si", "Si", "Si", "Si", "Si", "Si", "Si", "Ba", "Ba", "Ba", "Ba", "Ba", "Ba", "Ba", "Ba", "Si", "Si", "Si", "Si", "Si", "Si", "Si", "Si", "Ba", "Ba", "Ba", "Ba", "Ba", "Ba", "Ba", "Ba"], "cartesian_positions_angstrom": [[6.489, 12.614, -18.519], [2.173, 12.481, -18.402], [6.49, 6.177, -17.979], [2.166, 6.221, -17.971], [8.542, 11.09, -18.302], [4.425, 11.097, -18.304], [4.332, 4.884, -17.477], [0.0, 4.883, -17.477], [6.484, 10.689, -16.943], [4.294, 8.327, -16.119], [0.034, 8.328, -16.115], [4.257, 0.141, -15.779], [0.074, 0.139, -15.781], [6.49, 4.604, -14.767], [2.166, 4.635, -14.766], [2.165, 10.688, -14.407], [6.488, 10.827, -14.321], [0.008, 2.247, -13.076], [4.324, 2.25, -13.075], [4.334, 6.864, -12.95], [8.645, 6.863, -12.949], [4.292, 10.613, -11.754], [0.037, 10.612, -11.754], [6.49, 2.189, -11.526], [2.166, 2.198, -11.521], [2.166, 6.561, -11.42], [6.489, 6.549, -11.411], [6.489, 12.959, -10.041], [2.165, 0.001, -10.027], [6.488, 4.338, -9.963], [2.164, 4.348, -9.965], [6.488, 8.65, -9.822], [2.164, 8.638, -9.8], [4.333, 0.048, -8.464], [8.644, 0.048, -8.464], [0.003, 4.324, -8.452], [4.326, 4.324, -8.452], [8.641, 8.626, -8.285], [4.334, 8.627, -8.284], [4.324, 2.172, -6.892], [4.325, 6.445, -6.846], [4.325, 10.857, -6.876], [0.0, 2.172, -6.892], [-0.001, 6.445, -6.845], [8.647, 10.857, -6.876], [6.486, 10.809, -5.35], [6.486, 2.162, -5.35], [6.486, 6.486, -5.35], [2.162, 10.809, -5.35], [2.162, 2.162, -5.35], [2.162, 6.486, -5.35], [6.486, 12.971, -3.822], [6.486, 4.324, -3.822], [6.486, 8.647, -3.822], [2.162, 12.971, -3.822], [2.162, 4.324, -3.822], [2.162, 8.647, -3.822], [0.0, 8.647, -2.293], [0.0, 0.0, -2.293], [0.0, 4.324, -2.293], [4.324, 8.647, -2.293], [4.324, 0.0, -2.293], [4.324, 4.324, -2.293], [0.0, 10.809, -0.764], [0.0, 2.162, -0.764], [0.0, 6.486, -0.764], [4.324, 10.809, -0.764], [4.324, 2.162, -0.764], [4.324, 6.486, -0.764], [2.162, 6.486, 0.764], [2.162, 10.809, 0.764], [2.162, 2.162, 0.764], [6.486, 6.486, 0.764], [6.486, 10.809, 0.764], [6.486, 2.162, 0.764], [2.162, 8.647, 2.293], [2.162, 12.971, 2.293], [2.162, 4.324, 2.293], [6.486, 8.647, 2.293], [6.486, 12.971, 2.293], [6.486, 4.324, 2.293], [4.324, 4.324, 3.822], [4.324, 8.647, 3.822], [4.324, 0.0, 3.822], [8.647, 4.324, 3.822], [8.647, 8.647, 3.822], [8.647, 0.0, 3.822], [4.324, 6.486, 5.35], [4.324, 10.809, 5.35], [4.324, 2.162, 5.35], [8.647, 6.486, 5.35], [8.647, 10.809, 5.35], [8.647, 2.162, 5.35], [6.463, 2.204, 6.866], [6.477, 6.469, 6.867], [6.45, 10.82, 6.906], [2.183, 2.046, 6.869], [2.172, 6.638, 6.826], [2.173, 10.782, 6.909], [6.569, 8.612, 8.354], [6.594, 4.323, 8.382], [2.272, 4.421, 8.257], [6.52, 0.078, 8.433], [2.153, 12.905, 8.531], [2.084, 8.605, 8.594], [4.419, 4.109, 9.775], [4.433, 8.639, 9.827], [4.396, 0.065, 10.01], [0.242, 2.5, 10.066], [8.346, 10.728, 10.306], [1.877, 6.202, 10.421], [4.36, 6.321, 11.3], [4.765, 10.754, 11.458], [3.922, 2.241, 11.589], [8.587, 5.647, 12.026], [7.936, 0.588, 12.5], [0.65, 9.603, 13.395], [2.438, 12.561, 13.412], [3.752, 8.304, 13.85], [6.31, 4.209, 14.201], [2.047, 4.119, 14.327], [0.318, 7.134, 14.324], [6.577, 11.204, 14.5], [8.396, 1.451, 14.927], [6.269, 7.502, 15.991], [1.985, 7.059, 16.201], [1.846, 1.09, 16.304], [6.373, 1.092, 16.363], [4.218, 5.921, 16.448], [4.142, 12.636, 16.435], [8.285, 6.035, 16.499], [8.417, 12.718, 16.846], [8.55, 9.286, 17.76], [8.427, 3.005, 17.943], [4.127, 9.299, 17.912], [4.117, 2.852, 17.904], [6.254, 6.273, 19.194], [6.25, 12.665, 19.34], [1.958, 6.238, 19.299], [1.984, 12.686, 19.313], [6.28, 2.916, 20.639], [6.293, 9.421, 20.714], [1.963, 2.904, 20.612], [1.964, 9.426, 20.722], [8.454, 1.586, 21.064], [8.449, 8.131, 21.24], [4.106, 1.602, 21.083], [4.122, 8.136, 21.264], [8.459, 11.206, 22.772], [8.462, 4.831, 22.406], [4.114, 11.205, 22.773], [4.106, 4.827, 22.405], [6.286, 8.218, 24.137], [6.28, 1.444, 23.715], [1.963, 8.175, 24.18], [1.956, 1.607, 23.769]]}}], "notes_on_the_results": {"notes": ["in cells 1 and 2 the two interfaces together are rich in the semiconductor's anions, as the search could choose among a face's endings and add atoms; a real contact with fewer to draw on could have another barrier", "in all of its cells the two crystals have mixed, so the interface isn't abrupt: the barrier there is that of the mixed layer found, and not of the contact's own crystal and face, and the interface energy includes the heat of that reaction, as far as this thin cell and short search let it go", "the search could add or remove atoms at the chemical potentials given, as if from a reservoir, and the interface energy includes what that gained; had the two crystals been their only source, with pure elements left over, the same cells would give −0.82 J/m², or less if those elements reacted in turn", "the calculated gap is 0.2 to 0.4 eV narrower than the measured one"]}, "run_times": ["structure search with the learned potential PET-MAD, 2 runs (112 to 156 atoms): 537 to 881 s each on 16 vCPUs (AMD EPYC).", "r²SCAN relaxation in our DFT code (112 atoms): 277 s on 16 vCPUs (AMD EPYC).", "r²SCAN single point in our DFT code (112 atoms): 587 s on 16 vCPUs (AMD EPYC).", "r²SCAN relaxation in our DFT code (156 atoms): 163 s on 60 vCPUs (Intel Xeon).", "r²SCAN single point in our DFT code (156 atoms): 110 s on 60 vCPUs (Intel Xeon)."]}